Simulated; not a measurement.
{"material": "Ag(111) on NiGe(111) (MnP structure)", "family": "metal films on silicides and a germanide", "design": {"metal": "Ag(111)", "substrate": "NiGe(111)"}, "interface": "Ag(111) on NiGe(111) (MnP structure)", "metal_structure": "fcc", "model": "A clean film on a clean face, at 0 K. It is strained to a common cell with at least six of its atoms to a layer, and never to a smaller one or a multiple of that, even where the two lattices match, so it usually meets the face at many different sites. The work of adhesion is the work to part them, or twice the metal's surface energy if that is less. The contact angle follows from it by the Young–Dupré equation.", "method": "r²SCAN+rVV10 with PAW at 450 eV, in the DFT code. The learned potential PET-MAD searched for the face's reconstruction and the film's placing, and DFT relaxed the lowest that it found, with the ceramic's lower half held and the film's outer layers rigid. There is no dipole correction. Each material's crystal and surface energy, and an insulator's band edges, were calculated once beforehand, and aren't among this design's timed runs.", "check_against_measurements": {"summary": "No measurement of wetting was found for these crystals, so the values are unchecked. On insulating oxides and halides, the same method's changes were 0.73 J/m² off, against 0.84 for predicting none.", "properties": {}}, "work_of_adhesion_J_per_m2": 1.98, "work_to_part_J_per_m2": 1.98, "work_to_part_before_sides_relax_J_per_m2": 2.16, "work_to_part_by_PET_MAD_J_per_m2": 1.49, "given_back_as_sides_relax_J_per_m2": {"film": 0.02, "ceramic": 0.16}, "contact_angle_degrees": 53, "metal_surface_energy_J_per_m2": 1.24, "ceramic_surface_energy_mean_of_both_faces_J_per_m2": 1.65, "first_layer_above_highest_ceramic_atom_angstrom": 2.1, "first_layer_to_nearest_ceramic_atom": {"Ag–Ge": {"least_angstrom": 2.53, "mean_angstrom": 2.68, "film_atoms": 11, "film_atoms_near_the_least": 11, "near_means_within_angstrom": 0.35}, "Ag–Ni": {"least_angstrom": 2.79, "mean_angstrom": 3.13, "film_atoms": 11, "film_atoms_near_the_least": 8, "near_means_within_angstrom": 0.35}}, "in_the_top_angstrom_of_a_cell_of_the_bare_face": "3 Ge", "area_angstrom2": 81.6, "film_principal_strains": [0.03, 0.0014], "angle_as_laid_between_film_shortest_in_plane_bond_and_face_shortest_repeat_degrees": 24.0, "k_mesh": [3, 3, 1], "crystals": ["NiGe is indexed in Pnma, with a = 5.301 Å, b = 3.433 Å, c = 5.782 Å, as DFT relaxed it. It started from the Crystallography Open Database's entry 9008935, which PET-MAD relaxed first."], "structure_relaxed_by_PET_MAD": {"cell_angstrom": [[4.449, 6.46, 0.0], [-8.182, 6.46, 0.0], [0.0, 0.0, 29.066]], "elements": ["Ge", "Ge", "Ni", "Ni", "Ge", "Ge", "Ge", "Ge", "Ni", "Ni", "Ge", "Ge", "Ni", "Ni", "Ni", "Ni", "Ge", "Ge", "Ni", "Ni", "Ge", "Ge", "Ge", "Ge", "Ni", "Ni", "Ge", "Ge", "Ni", "Ni", "Ni", "Ni", "Ge", "Ge", "Ni", "Ni", "Ge", "Ge", "Ge", "Ge", "Ni", "Ni", "Ge", "Ge", "Ni", "Ni", "Ni", "Ni", "Ge", "Ge", "Ni", "Ni", "Ge", "Ge", "Ge", "Ge", "Ni", "Ni", "Ge", "Ge", "Ni", "Ni", "Ni", "Ni", "Ag", "Ag", "Ag", "Ag", "Ag", "Ag", "Ag", "Ag", "Ag", "Ag", "Ag", "Ag", "Ag", "Ag", "Ag", "Ag", "Ag", "Ag", "Ag", "Ag", "Ag", "Ag", "Ag", "Ag", "Ag", "Ag", "Ag", "Ag", "Ag", "Ag", "Ag", "Ag", "Ag", "Ag", "Ag", "Ag", "Ag", "Ag", "Ag", "Ag", "Ag", "Ag", "Ag", "Ag"], "positions_angstrom": [[0.499, 2.986, 5.5], [-1.367, 9.446, 5.5], [-1.172, 4.635, 5.874], [-3.039, 11.095, 5.874], [0.329, 6.414, 5.765], [-5.986, 6.414, 5.765], [2.953, 5.435, 5.924], [-3.363, 5.435, 5.924], [-0.063, 0.759, 6.163], [-1.93, 7.219, 6.163], [-3.851, 8.741, 6.201], [-1.985, 2.28, 6.201], [-6.076, 8.438, 6.999], [0.239, 8.438, 6.999], [1.155, 4.58, 7.229], [-5.161, 4.58, 7.229], [-1.139, 4.244, 8.124], [-3.005, 10.704, 8.124], [3.351, 5.814, 8.326], [-2.964, 5.814, 8.326], [0.335, 1.18, 8.425], [-1.531, 7.64, 8.425], [-5.253, 6.604, 8.519], [1.062, 6.604, 8.519], [-3.834, 8.442, 8.674], [-1.968, 1.981, 8.674], [-5.641, 9.999, 8.74], [-3.775, 3.539, 8.74], [0.274, 3.192, 9.642], [-1.592, 9.653, 9.642], [-0.708, 5.805, 9.914], [-7.023, 5.805, 9.914], [3.378, 5.489, 10.681], [-2.957, 5.473, 10.673], [-4.83, 6.926, 10.85], [1.497, 6.934, 10.856], [-3.4, 8.784, 10.944], [-1.533, 2.342, 10.949], [-6.959, 7.77, 11.515], [-0.653, 7.775, 11.465], [-5.687, 9.671, 11.016], [-3.824, 3.219, 11.016], [0.584, 4.683, 11.522], [-5.734, 4.684, 11.536], [-3.502, 10.719, 12.2], [-1.624, 4.296, 12.194], [-2.694, 7.087, 12.423], [-0.84, 0.667, 12.462], [-4.842, 6.639, 14.207], [1.525, 6.676, 14.182], [-7.046, 7.544, 14.022], [-0.699, 7.515, 13.937], [-6.227, 9.754, 14.352], [-4.416, 3.239, 14.369], [-0.794, 2.593, 13.945], [-2.69, 8.996, 13.943], [0.132, 4.786, 13.988], [-1.756, 11.198, 13.979], [-2.025, 5.59, 14.235], [-3.886, 12.057, 14.241], [2.432, 4.97, 12.88], [-3.881, 4.941, 12.935], [-4.802, 8.564, 12.978], [-2.926, 2.155, 12.988], [-3.984, 7.745, 16.497], [-4.299, 10.633, 16.483], [-6.908, 11.802, 16.519], [-1.338, 6.574, 16.549], [-1.938, 12.439, 16.472], [-4.569, 13.624, 16.386], [-7.171, 14.768, 16.448], [-1.67, 9.486, 16.464], [-6.666, 8.85, 16.674], [-4.832, 16.555, 16.434], [0.726, 11.304, 16.44], [-3.056, 6.298, 18.865], [-3.336, 9.245, 18.847], [-5.966, 10.424, 18.897], [-8.609, 11.572, 18.867], [-0.98, 11.001, 18.834], [-3.614, 12.189, 18.838], [-6.251, 13.356, 18.831], [-0.697, 8.077, 18.863], [-1.244, 13.908, 18.895], [-3.925, 15.099, 18.87], [-6.527, 16.294, 18.823], [-2.114, 4.893, 21.213], [-2.388, 7.83, 21.213], [-5.024, 9.004, 21.213], [-7.66, 10.179, 21.213], [-0.026, 9.592, 21.213], [-2.662, 10.766, 21.213], [-5.298, 11.941, 21.213], [-7.934, 13.116, 21.213], [-0.3, 12.528, 21.213], [-2.936, 13.703, 21.213], [-5.572, 14.877, 21.213], [-4.054, 7.634, 23.566], [-4.328, 10.57, 23.566], [-6.964, 11.745, 23.566], [-1.418, 6.46, 23.566], [-1.966, 12.332, 23.566], [-4.602, 13.507, 23.566], [-7.238, 14.682, 23.566], [-1.692, 9.396, 23.566], [-6.69, 8.809, 23.566], [-4.876, 16.444, 23.566], [0.67, 11.158, 23.566]]}, "structure_relaxed_by_DFT": {"cell_angstrom": [[4.449, 6.46, 0.0], [-8.182, 6.46, 0.0], [0.0, 0.0, 29.066]], "elements": ["Ge", "Ge", "Ni", "Ni", "Ge", "Ge", "Ge", "Ge", "Ni", "Ni", "Ge", "Ge", "Ni", "Ni", "Ni", "Ni", "Ge", "Ge", "Ni", "Ni", "Ge", "Ge", "Ge", "Ge", "Ni", "Ni", "Ge", "Ge", "Ni", "Ni", "Ni", "Ni", "Ge", "Ge", "Ni", "Ni", "Ge", "Ge", "Ge", "Ge", "Ni", "Ni", "Ge", "Ge", "Ni", "Ni", "Ni", "Ni", "Ge", "Ge", "Ni", "Ni", "Ge", "Ge", "Ge", "Ge", "Ni", "Ni", "Ge", "Ge", "Ni", "Ni", "Ni", "Ni", "Ag", "Ag", "Ag", "Ag", "Ag", "Ag", "Ag", "Ag", "Ag", "Ag", "Ag", "Ag", "Ag", "Ag", "Ag", "Ag", "Ag", "Ag", "Ag", "Ag", "Ag", "Ag", "Ag", "Ag", "Ag", "Ag", "Ag", "Ag", "Ag", "Ag", "Ag", "Ag", "Ag", "Ag", "Ag", "Ag", "Ag", "Ag", "Ag", "Ag", "Ag", "Ag", "Ag", "Ag"], "positions_angstrom": [[0.499, 2.986, 5.5], [-1.367, 9.446, 5.5], [-1.172, 4.635, 5.874], [-3.039, 11.095, 5.874], [0.329, 6.414, 5.765], [-5.986, 6.414, 5.765], [2.953, 5.435, 5.924], [-3.363, 5.435, 5.924], [-0.063, 0.759, 6.163], [-1.93, 7.219, 6.163], [-3.851, 8.741, 6.201], [-1.985, 2.28, 6.201], [-6.076, 8.438, 6.999], [0.239, 8.438, 6.999], [1.155, 4.58, 7.229], [-5.161, 4.58, 7.229], [-1.139, 4.244, 8.124], [-3.005, 10.704, 8.124], [3.351, 5.814, 8.326], [-2.964, 5.814, 8.326], [0.335, 1.18, 8.425], [-1.531, 7.64, 8.425], [-5.253, 6.604, 8.519], [1.062, 6.604, 8.519], [-3.834, 8.442, 8.674], [-1.968, 1.981, 8.674], [-5.641, 9.999, 8.74], [-3.775, 3.539, 8.74], [0.274, 3.192, 9.642], [-1.592, 9.653, 9.642], [-0.708, 5.805, 9.914], [-7.023, 5.805, 9.914], [3.375, 5.48, 10.671], [-2.96, 5.47, 10.668], [-4.824, 6.916, 10.862], [1.505, 6.924, 10.864], [-3.389, 8.771, 10.942], [-1.526, 2.332, 10.942], [-6.97, 7.762, 11.484], [-0.651, 7.776, 11.451], [-5.676, 9.656, 11.014], [-3.813, 3.212, 11.011], [0.584, 4.684, 11.512], [-5.743, 4.682, 11.528], [-3.518, 10.697, 12.18], [-1.629, 4.276, 12.177], [-2.673, 7.096, 12.419], [-0.839, 0.678, 12.451], [-4.839, 6.638, 14.211], [1.558, 6.693, 14.189], [-7.036, 7.578, 13.971], [-0.671, 7.533, 13.919], [-6.174, 9.796, 14.338], [-4.392, 3.27, 14.34], [-0.779, 2.598, 13.932], [-2.682, 8.99, 13.945], [0.14, 4.796, 13.936], [-1.752, 11.191, 13.914], [-2.014, 5.602, 14.205], [-3.867, 12.071, 14.202], [2.424, 5.009, 12.834], [-3.884, 4.978, 12.883], [-4.793, 8.556, 12.972], [-2.922, 2.16, 12.972], [-3.969, 7.748, 16.454], [-4.303, 10.61, 16.42], [-6.91, 11.786, 16.473], [-1.324, 6.587, 16.508], [-1.961, 12.44, 16.402], [-4.595, 13.627, 16.343], [-7.184, 14.77, 16.43], [-1.662, 9.502, 16.439], [-6.706, 8.836, 16.615], [-4.85, 16.572, 16.388], [0.722, 11.32, 16.411], [-3.054, 6.305, 18.786], [-3.337, 9.249, 18.769], [-5.966, 10.417, 18.803], [-8.608, 11.567, 18.783], [-0.978, 11.012, 18.751], [-3.617, 12.181, 18.745], [-6.259, 13.348, 18.756], [-0.699, 8.08, 18.785], [-1.247, 13.901, 18.795], [-3.94, 15.088, 18.788], [-6.527, 16.303, 18.746], [-2.115, 4.902, 21.079], [-2.389, 7.838, 21.079], [-5.025, 9.013, 21.079], [-7.661, 10.187, 21.079], [-0.028, 9.6, 21.079], [-2.664, 10.775, 21.079], [-5.3, 11.949, 21.079], [-7.935, 13.124, 21.079], [-0.302, 12.536, 21.079], [-2.938, 13.711, 21.079], [-5.574, 14.886, 21.079], [-4.055, 7.642, 23.432], [-4.33, 10.579, 23.432], [-6.965, 11.753, 23.432], [-1.419, 6.468, 23.432], [-1.968, 12.341, 23.432], [-4.604, 13.515, 23.432], [-7.24, 14.69, 23.432], [-1.694, 9.404, 23.432], [-6.691, 8.817, 23.432], [-4.878, 16.452, 23.432], [0.668, 11.166, 23.432]]}, "run_times": ["search of a film's placings with PET-MAD (108 atoms): 86 s on 16 vCPUs (AMD EPYC).", "r²SCAN+rVV10 relaxation of a slab, 5 runs (44 to 108 atoms): 54 to 550 s each on 16 vCPUs (AMD EPYC)."]}